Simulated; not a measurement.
{"formula": "FeCo2Ni", "space_group": "P4/mmm", "property": "relaxed structure and formation energy", "method": {"name": "r²SCAN", "program": "dft", "known_error": "On magnetic metals in our tests, it missed measured formation enthalpies by 0.08 eV per atom and volumes by 2% on average. Its competing phases and elements may have used any of our builds. Put on one zero, their energies agreed within 0.13 meV per atom in nine of ten, but about one magnetic run in fifty ended in another state."}, "notes": ["A learned potential took the relaxation's first steps, and DFT finished it. No distortion of lower symmetry was looked for, except any that an order of spins or orbitals brings, so the crystal may be unstable against one.", "The hull is built from a list of measured and predicted phases of these elements, in the same method. Most of those were relaxed by a learned potential and then loosely by DFT, which in a few left the potential's cell as it was.", "In our tests the cohesive energies of 22 transition metals missed by 0.4 eV per atom on average, and a compound carries its elements' errors in proportion.", "The states at the Fermi level are averaged over about 0.1 eV.", "The formation energy is relative to ferromagnetic bcc Fe, ferromagnetic fcc Co (lower in r²SCAN than its usual form) and ferromagnetic fcc Ni.", "Our list of phases has no other structure of this formula, so none was compared.", "r²SCAN puts the magnetic metals Cr, Fe and Co too low in energy beside many of their compounds, so one that has been made can seem unstable, most of all where that element is among its competing phases. In our tests, the formation energies of CoSb, Co₂P, Zr₂Co, HfCo₂, FeGe, FeSi and Cr₃Si lay about 0.1 to 0.2 eV per atom above measured ones, but those of Pt's alloys with Cr or Fe (CrPt₃, FePt, FePt₃ and Fe₃Pt) lay about as far below.", "r²SCAN can give a metal moments that are too large, or that the real one lacks, and can choose the wrong order."], "structure": {"cell": {"a": 3.484, "c": 3.609}, "sites": [["Fe", "1a", 0, 0, 0], ["Co", "2e", 0, 0.5, 0.5], ["Ni", "1c", 0.5, 0.5, 0]], "relaxed_in": "r²SCAN", "before_relaxation": {"source": "a calculated one from the Alexandria database", "space_group": "P4/mmm", "cell": {"a": 3.533, "c": 3.577}, "sites": [["Fe", "1a", 0, 0, 0], ["Co", "2e", 0, 0.5, 0.5], ["Ni", "1c", 0.5, 0.5, 0]]}}, "values": {"formation_energy_eV_per_atom": -0.056, "energy_above_hull_meV_per_atom": 66, "cohesive_energy_eV_per_atom": 4.75, "band_gap_eV": 0.0, "states_at_fermi_level_per_eV_per_atom": 0.71, "unenhanced_sommerfeld_coefficient_mJ_per_K2_per_mol_of_atoms": 1.68, "density_g_per_cm3": 8.81, "volume_Å3_per_atom": 10.95, "magnetic_order": "ferromagnetic", "kind_of_order_is_decided_in_this_method": true, "net_moment_μB_per_formula_unit": 7.08, "dimensions_of_bonding": 3, "is_polar": false, "nearest_neighbours_Å": {"Co–Co": 2.46, "Fe–Ni": 2.46}, "neighbours": {"Fe": "4 Ni at 2.46 Å and 8 Co at 2.51 Å [cuboctahedron]", "Co": "4 Co at 2.46 Å, 4 Fe at 2.51 Å and 4 Ni at 2.51 Å [cuboctahedron]", "Ni": "4 Fe at 2.46 Å and 8 Co at 2.51 Å [cuboctahedron]"}, "shortest_distances_of_other_pairs_Å": {"Fe–Fe": 3.48, "Ni–Ni": 3.48}, "lowest_mixture_of_other_formulas": [{"formula": "FeCo", "space_group": "Pm-3m", "share_of_atoms": 0.4, "formation_energy_eV_per_atom": -0.219, "structure_is_from": "the Materials Project"}, {"formula": "Co3Ni", "space_group": "P6_3/mmc", "share_of_atoms": 0.4, "formation_energy_eV_per_atom": -0.021, "structure_is_from": "the Materials Project"}, {"formula": "FeNi3", "space_group": "Pm-3m", "share_of_atoms": 0.2, "formation_energy_eV_per_atom": -0.13, "structure_is_from": "the Materials Project"}], "energy_above_that_mixture_meV_per_atom": 66}, "notes_on_the_results": {"notes": ["The relaxed crystal is itself among the listed phases, one from Alexandria."]}, "run_times": {"relaxation_and_ground_state": ["The learned potential PET-OMat, first guess at the structure, which DFT may not use (4 atoms): 13 s on 4 vCPUs (AMD EPYC).", "r²SCAN single point, 13 runs: from 6 s (4 atoms, 972 k-points, light settings) to 26 s (8 atoms, 504 k-points, spin-polarised, light settings) on 4 vCPUs (AMD EPYC), summing to 2.9 min.", "r²SCAN single point, 3 runs (8 atoms, spin-polarised): from 13 s (8×8×8 k-mesh, light settings) to 24 s (512 k-points, light settings) on 16 vCPUs, summing to 52 s.", "r²SCAN relaxation (4 atoms, 864 k-points, spin-polarised, 7 steps): 20 s on 4 vCPUs (AMD EPYC).", "r²SCAN relaxation, 3 runs (spin-polarised): from 20 s (4 atoms, 4,704 k-points, 6 steps) to 31 s (8 atoms, 432 k-points, 14 steps) on 16 vCPUs (AMD EPYC), summing to 74 s.", "r²SCAN single point with band energies (4 atoms, 4,704 k-points, bands at 410 k-points, spin-polarised): 13 s on 16 vCPUs (AMD EPYC).", "Together these used 51 vCPU-minutes."]}}